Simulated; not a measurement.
{"formula": "Rb2FeNpO6", "space_group": "Fm-3m", "property": "band gap", "method": {"name": "HSE06, without phonons or spin–orbit coupling, but for the values that name the coupling", "program": "dft", "known_error": "In our tests on 44 magnetic insulators of 3d metals, HSE06 missed the measured gap, mostly an edge of absorption, by 0.7 eV on average, and was usually too wide."}, "notes": ["Whether the gap is direct is judged in the zone of the magnetic cell, which is twice as large as the crystal's primitive cell and folds its bands.", "That is with the moments along c, and is only an estimate, since a magnet's band edges may be other states in the two methods.", "The remaining notes are on the crystal's structure and ground state.", "r²SCAN+U can choose the wrong magnetic order, or give one to a crystal that really has none."], "structure": {"cell": {"a": 8.215}, "sites": [["Rb", "8c", 0.25, 0.25, 0.25], ["Fe", "4a", 0, 0, 0], ["Np", "4b", 0.5, 0.5, 0.5], ["O", "24e", 0.2524, 0, 0]], "relaxed_in": "r²SCAN+U (U = 2.5 eV on Fe)", "starting_structure": "a calculated one from the Alexandria database"}, "values": {"band_gap_eV": 2.42, "gap_type": "direct", "least_direct_gap_eV": 2.42, "band_gap_with_spin_orbit_eV": 2.22, "sizes_of_the_largest_moments_within_atomic_spheres_μB": {"Fe": 4.07}}, "ground_state": {"method": "r²SCAN+U", "program": "dft", "energy_above_hull_meV_per_atom": 103, "band_gap_eV": 0.81, "band_gap_with_spin_orbit_eV": 0.62, "magnetic_order": "antiferromagnetic"}, "notes_on_the_results": {"notes": ["The gap with spin–orbit coupling is HSE06's, less the 0.20 eV that the coupling takes from the gap in r²SCAN+U on this structure."]}, "run_times": {"this_property": ["HSE06 single point with band energies (20 atoms, 32 k-points, bands at 2 k-points, spin-polarised): 3.6 min on 16 vCPUs (Intel Xeon)."]}}